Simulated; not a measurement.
{"formula": "AmCl4", "space_group": "P-1", "property": "electric field gradients and quadrupole couplings", "method": {"name": "r²SCAN+rVV10", "program": "dft", "known_error": "In our tests on 74 crystals, none a known magnet or with a U, 83 quadrupole couplings lay typically 10% from the measured ones, but small ones can be far off, and in four salts with nearly degenerate d orbitals Fe's Mössbauer splittings were mostly 1.6 to 3 times too large."}, "notes": ["The gradients are for atoms at rest. Vzz is the tensor's principal value of largest size. A coupling is the size of eQVzz/h, for the isotope's tabulated quadrupole moment Q (Stone, IAEA, INDC(NDS)-0833, 2021). A site's number counts its element's sites in the structure's order.", "Spin–orbit coupling is left out, which can move the gradients at and beside Am. In our tests it moved some heavy elements' by next to nothing, and Bi's in Bi₂Se₃ by over half.", "The gradients are those of the magnetic state, whose order, uneven filling of the orbitals or slight distortion can give a site a gradient or an asymmetry that the structure's symmetry forbids. Where it makes a site's atoms differ, the largest is given. An NQR line leaves out the hyperfine field of that order, which would split it.", "The remaining notes are on the crystal's structure and ground state.", "Nearly all the compounds of Am from which the hull is built are copies of like elements' compounds, so a missing competing phase is likelier than usual.", "A partly filled 5f shell has several states in r²SCAN, and a calculation can end in one that is up to 0.1 eV per atom above the lowest, with another gap and another ranking of the magnetic orders. In our tests against measurement, r²SCAN bound trivalent americium too weakly, by about 0.8 eV for each Am atom, and tetravalent by 0.4. So it can make americium divalent where it really isn't.", "r²SCAN puts the filled 5f levels of americium too high and the empty ones too low, so the real gap may be much wider than r²SCAN's, as it was by 1.5 to 2 eV in our tests of three dioxides.", "The ground state's two gaps alone don't show whether spin–orbit coupling has inverted the bands.", "With spin–orbit coupling a gap in r²SCAN+rVV10 is usually too narrow, unless the bands are inverted, so it needn't be nearer the real one than the gap without.", "r²SCAN+rVV10 can choose the wrong magnetic order, or give one to a crystal that really has none."], "caution": "Some of these results are doubtful; see the notes after them.", "values": {"sites": {"Am": {"Vzz_1e21_V_per_m2": null}, "Cl1": {"Vzz_1e21_V_per_m2": -2.7, "asymmetry": 0.73, "Vzz_axis": "at 74° to its shortest bond (to Am)", "isotope": "35Cl", "quadrupole_coupling_size_MHz": 5.33, "highest_NQR_line_MHz": 2.89}, "Cl2": {"Vzz_1e21_V_per_m2": -3.95, "asymmetry": 0.93, "Vzz_axis": "at 87° to its shortest bond (to Am)", "isotope": "35Cl", "quadrupole_coupling_size_MHz": 7.8, "highest_NQR_line_MHz": 4.43}, "Cl3": {"Vzz_1e21_V_per_m2": 49.2, "asymmetry": 0.09, "Vzz_axis": "towards a neighbouring Cl", "isotope": "35Cl", "quadrupole_coupling_size_MHz": 97.2, "highest_NQR_line_MHz": 48.7}, "Cl4": {"Vzz_1e21_V_per_m2": 3.87, "asymmetry": 0.86, "Vzz_axis": "at 28° to its shortest bond (to Am)", "isotope": "35Cl", "quadrupole_coupling_size_MHz": 7.65, "highest_NQR_line_MHz": 4.27}}}, "structure": {"cell": {"a": 7.013, "b": 6.823, "c": 7.083, "alpha": 67.23, "beta": 67.15, "gamma": 70.04}, "sites": [["Am", "2i", 0.181, 0.0108, 0.1774], ["Cl", "2i", 0.0551, 0.711, 0.5674], ["Cl", "2i", 0.1249, 0.737, 0.0201], ["Cl", "2i", 0.3538, 0.0956, 0.4786], ["Cl", "2i", 0.4275, 0.2701, 0.8488]], "relaxed_in": "r²SCAN+rVV10", "starting_structure": "a guess, made by putting other elements into another crystal's structure, with its cell estimated from like compounds, by learned potentials and a fit to DFT's volumes"}, "ground_state": {"method": "r²SCAN+rVV10", "program": "dft", "energy_above_hull_meV_per_atom": 60, "magnetic_order": "ferromagnetic", "kind_of_order_is_decided_in_this_method": false}, "notes_on_the_results": {"notes": ["In 10²¹ V/m², Vzz comes out as −15.7 (asymmetry 0.49) at Am. That isn't given as a value, since the f shell may be partly filled, and this calculation can't be relied on for which of its orbitals are filled.", "By Löwdin's projections, Cl2's p orbital along the axis of Vzz holds 1.83 electrons, and the two across it 1.76 each on average; Cl3's p orbital along the axis of Vzz holds 1.13 electrons, and the two across it 1.93 each on average; Cl4's p orbital along the axis of Vzz holds 1.74 electrons, and the two across it 1.81 each on average. These counts move charge from anions to cations, so they compare only between sites with like neighbours, and to about 0.03 electron. In our tests such counts followed large changes of a gradient, but not always those of about 10%.", "Where the asymmetry is near 1, Vzz's sign and axis say little.", "The remaining notes are on the crystal's structure and ground state.", "The ground state's moments on americium are the spins alone, without the orbital moments that spin–orbit coupling brings. The real moments on americium, and their order, may be quite different, or they may vanish.", "The magnetic order is undecided, since the lowest states are too close to rank with confidence.", "The gap depends on the order: in r²SCAN+rVV10 and on the same k-points, another state, with opposed spins and no net moment, has a gap that is 0.08 eV wider."]}, "run_times": {"this_property": ["r²SCAN+rVV10 single point with electric field gradients (10 atoms, 168 k-points, spin-polarised): 80 s on 16 vCPUs (Intel Xeon).", "r²SCAN+rVV10 single point (10 atoms, 168 k-points, spin-polarised): 89 s on 16 vCPUs (Intel Xeon).", "Together these used 45 vCPU-minutes."]}}